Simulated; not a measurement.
{"subject": "Segregation of F as an interstitial to the coincidence interface of tetragonal MoSi2(110) with Ti-terminated TiN(111)", "series": ["Guests as interstitials at the coincidence interface of tetragonal MoSi2(110) with Ti-terminated TiN(111), in which the guest changes", "F as an interstitial at the interfaces of MoSi2 (C11b), in which the other material or the faces that meet changes"], "method": "Plane-wave PAW r²SCAN, at a cutoff of 570 eV, with no spin–orbit coupling, zero-point energy or entropy. The periodic cell has 135 sites and one guest for every 0.71 nm² of the interface, 9.0 Å from its images. Its size is fixed, and its second interface, whose atoms are held, is 13.6 Å away across the MoSi2. The learned potential PET-MAD proposed forms at the interface from 66 starts. r²SCAN relaxed 6 of those forms, mostly the likeliest to be lowest. The perfect crystal, in a cell of 81 sites, was searched likewise. Throughout, the perfect crystal included, the guest is an added atom. It may prefer another sort of site, which isn't compared here. A guest beside a vacancy wasn't tried, and a large one may lie lower there. Nor was it tried on the sites of the TiN or inside that, where it may lie lower. Relaxations ran to 0.015 eV/Å, looser than the program's default, on 6 k-points with a Gaussian smearing of 0.25 eV. Each energy is a single point on 35 k-points, at a smearing of 0.15 eV, with a search for lower electronic states, extrapolated to no smearing. In those the program solves a few k-points and interpolates to the rest, which isn't its default, and the search's trials take a coarser mesh. The other cells' meshes are about as dense. The other methods are such single points on r²SCAN's lowest structures, scaled to their own volume of MoSi2: PBEsol (510 eV, lengths × 0.9978) and RPBE (510 eV, lengths × 1.0101). Neighbours are an element's atoms up to 1.25 times as far as its nearest. A segregation energy is a form's energy less that of the guest's lowest form in the perfect crystal, so a negative one means that the interface binds it. The perfect crystal's lowest form was also relaxed in r²SCAN in a cell of 432 sites. That changes its lowest energy by -0.17 eV in r²SCAN, -0.16 eV in PBEsol and -0.16 eV in RPBE, and the segregation energies count from there. Whether the guest would dissolve or precipitate isn't tested.", "known_errors": "In our tests on 6 cases at interfaces, twice the area moved the lowest segregation energy by 0.04 eV on average (8% of the mean size, and at most 0.11 eV), and the change in the work of separation by 0.07 eV on average (8% of the mean size, and at most 0.18 eV). Harder searches on other potentials found a form over 0.05 eV lower, in the bulk or at the interface, in none of 20 random cases, and on the faces in 4 of 20. None of those tests had a compound wire or SiO2. An added guest in a conducting compound has many forms. In MoSi2 and WSi2 a defect's energy can converge slowly with the cell's size. So a weak binding's sign may differ at a lower coverage. ", "lab_check": "Too few measurements could be compared to pass or fail our segregation energies at interfaces. Against the only one, a loosely measured enthalpy at Al's interface with Al₂O₃, r²SCAN bound the guest too weakly, by 57% of the measured size.", "clean_interface": {"method": "r²SCAN", "surface_cells_of_wire_and_partner": [4, 9], "angle_between_their_shortest_lattice_vectors_deg": 0.1, "wire_strain_percent": 0, "partner_principal_strains_percent": [0.9, 0.6], "wire_thickness_A": 13.6, "partner_thickness_A": 9.6, "wire_atoms_in_a_full_layer": 12, "wire_atoms_added_at_the_interface": 0, "wires_outer_layers": [{"atoms": 12, "spacing_from_the_partners_first_layer_A": 2.34}], "pairs_across_the_interface": {"Mo-N": {"shortest_A": 3.6}, "Mo-Ti": {"shortest_A": 2.52, "within_3.77_A": {"pairs_per_nm2": 24.0, "mean_A": 3.26}}, "Si-N": {"shortest_A": 3.49}, "Si-Ti": {"shortest_A": 2.47, "within_3.25_A": {"pairs_per_nm2": 19.8, "mean_A": 2.66}}}, "work_of_separation_J_m2": 4.33, "work_of_parting_one_layer_within_the_wire_J_m2": 3.93, "found_by": "learned potentials' searches over translations and the number of the wire's formula units, with the lowest forms relaxed in r²SCAN. The orientation and termination were chosen, and the interface was kept sharp."}, "in_the_perfect_crystal": [{"form": "interstitial", "r²SCAN": {"nearest_site_of_the_clean_cell_A": 0.96, "guest_to_neighbours_A": {"Si": [1.57], "Mo": [1.97]}, "guest_Voronoi_volume_A3": 10.6, "largest_move_of_the_host_A": 0.62, "guest_Bader_charge_e": -0.98}}, {"form": "interstitial", "r²SCAN": {"nearest_site_of_the_clean_cell_A": 1.03, "guest_to_neighbours_A": {"Si": [1.68], "Mo": [2.13, 2.13]}, "guest_Voronoi_volume_A3": 10.2, "largest_move_of_the_host_A": 0.65, "guest_Bader_charge_e": -0.97, "above_the_lowest_eV": 0.08}}], "at_the_interface": [{"form": "interstitial, 0.5 Å from the plane, towards the TiN", "such_places_per_nm2": 1.41, "r²SCAN": {"nearest_site_of_the_clean_cell_A": 1.8, "guest_to_neighbours_A": {"Ti": [2.01, 2.01, 2.03], "Mo": [2.08], "N": [2.52, 2.52, 2.52], "Si": [2.56, 2.86, 2.86]}, "guest_Voronoi_volume_A3": 10.0, "largest_move_of_the_host_A": 0.23, "guest_Bader_charge_e": -0.82, "segregation_energy_eV": -4.12}}, {"form": "interstitial, 0.5 Å from the plane, towards the TiN", "such_places_per_nm2": 2.82, "r²SCAN": {"nearest_site_of_the_clean_cell_A": 1.78, "guest_to_neighbours_A": {"Ti": [2.01, 2.01, 2.02], "Mo": [2.07], "N": [2.51, 2.52, 2.53], "Si": [2.61, 2.84, 2.88]}, "guest_Voronoi_volume_A3": 10.0, "largest_move_of_the_host_A": 0.25, "guest_Bader_charge_e": -0.82, "segregation_energy_eV": -4.1}}, {"form": "interstitial, 0.5 Å from the plane, towards the TiN", "such_places_per_nm2": 1.41, "r²SCAN": {"nearest_site_of_the_clean_cell_A": 1.76, "guest_to_neighbours_A": {"Si": [1.97], "Ti": [2.0, 2.0, 2.04], "N": [2.49, 2.6, 2.6], "Mo": [2.68]}, "guest_Voronoi_volume_A3": 10.1, "largest_move_of_the_host_A": 0.31, "guest_Bader_charge_e": -0.91, "segregation_energy_eV": -3.83}}, {"form": "interstitial, 0.4 Å from the plane, towards the TiN", "such_places_per_nm2": 2.82, "r²SCAN": {"nearest_site_of_the_clean_cell_A": 1.69, "guest_to_neighbours_A": {"Si": [1.94], "Ti": [2.0, 2.01, 2.1], "N": [2.48, 2.65, 2.65]}, "guest_Voronoi_volume_A3": 10.3, "largest_move_of_the_host_A": 0.36, "guest_Bader_charge_e": -0.92, "segregation_energy_eV": -3.62}}, {"form": "interstitial, 0.6 Å from the plane, towards the TiN", "such_places_per_nm2": 2.82, "r²SCAN": {"nearest_site_of_the_clean_cell_A": 1.79, "guest_to_neighbours_A": {"Ti": [1.94, 1.95, 2.0], "Si": [2.21, 2.67], "N": [2.45, 2.47, 2.48]}, "guest_Voronoi_volume_A3": 10.1, "largest_move_of_the_host_A": 0.37, "guest_Bader_charge_e": -0.86, "segregation_energy_eV": -3.55}}, {"form": "interstitial, on the plane", "such_places_per_nm2": 2.82, "r²SCAN": {"nearest_site_of_the_clean_cell_A": 1.55, "guest_to_neighbours_A": {"Si": [1.92], "Ti": [2.07, 2.12, 2.14], "Mo": [2.3], "N": [2.32]}, "guest_Voronoi_volume_A3": 9.9, "largest_move_of_the_host_A": 0.38, "guest_Bader_charge_e": -0.93, "segregation_energy_eV": -3.03}}], "lowest_form": {"segregation_energy_eV": {"r²SCAN": -4.12, "PBEsol": -4.05, "RPBE": -3.77}, "agreement": "The methods agree on the sign. In r²SCAN, PBEsol and RPBE the interface binds the guest. They span 0.35 eV, or 8% of the largest."}, "cohesion": {"method": "The cell is parted between its two materials by 13 Å of vacuum, with a dipole correction, and relaxed. The change in the work of separation is the guest's energy on the faces less that in its lowest form at the interface (Rice and Wang's measure), so a positive one strengthens it and a negative one embrittles it. This is ideal brittle parting, with no plasticity, and it matters only as far as the guest gathers there. r²SCAN relaxed 5 of the potential's forms on the faces. The two materials stay joined at the cell's second interface.", "lab_check": "This sort missed its lab check, of the sign of a guest's effect on adhesion. With the guest in the lowest form that counted on either face, r²SCAN (in some cases r²SCAN+rVV10) had the right sign in 12 of 13 cases where it lowers a measured adhesion, and in 6 of 11 where it raises one (3 of 11 before we found values on oxides' faces unsound, and stopped counting them). With the guest kept on the wire's face those were 9 of 13 and 9 of 11. Most of the measurements are loose, and a bare face can be far more reactive than a real one.", "doubts": ["Some of these results are doubtful; see the notes after them."], "with_the_guest_on_the_face_of_the_wire": {"form": "added, 2.0 Å beyond the outermost plane of the face of MoSi2", "r²SCAN": {"guest_to_neighbours_A": {"Si": [1.65]}, "largest_move_of_the_host_A": 0.35, "guest_Bader_charge_e": -0.9, "change_in_work_function_eV": 0.42, "segregation_energy_eV": -6.2}, "change_in_work_of_separation_eV_per_guest": {"r²SCAN": -2.09, "PBEsol": -2.16, "RPBE": -2.49}, "at_this_coverage": {"r²SCAN": {"J_m2": -0.47, "percent_of_the_clean_work": -10.9}}, "agreement": "The methods agree on the sign. In r²SCAN, PBEsol and RPBE it lowers the work of this parting, which isn't the easiest. They span 0.40 eV, or 16% of the largest."}, "with_the_guest_on_the_face_of_the_other_material": {"form": "added, 1.2 Å beyond the outermost plane of the face of TiN", "r²SCAN": {"guest_to_neighbours_A": {"Ti": [2.13, 2.14, 2.14], "N": [2.91, 2.91, 2.91]}, "largest_move_of_the_host_A": 0.02, "guest_Bader_charge_e": -0.83, "change_in_work_function_eV": -0.06, "segregation_energy_eV": -7.85}, "change_in_work_of_separation_eV_per_guest": {"r²SCAN": -3.73, "PBEsol": -3.75, "RPBE": -3.91}, "at_this_coverage": {"r²SCAN": {"J_m2": -0.84, "percent_of_the_clean_work": -19.5}}, "agreement": "The methods agree on the sign. In r²SCAN, PBEsol and RPBE it lowers the work of separation of the interface. They span 0.18 eV, or 5% of the largest."}, "notes_on_the_results": {"doubts": ["In r²SCAN, PBEsol and RPBE, on the faces, the cell without the guest is magnetic, and the guest can change its moments.", "The clean MoSi2 parts more easily within itself, so this isn't where the joint would break, and its own atoms may also gain by staying on the other face."]}}, "structure": {"about": "The lowest form at the interface, relaxed in r²SCAN, in Å, from the guest outwards. The interface is normal to z.", "cell": [[9.035, 0.0, 0.0], [4.496, 7.837, 0.0], [1.122, 0.65, 23.159]], "atoms": "F 0.00 0.00 0.00; Ti 1.64 -0.95 0.67; Ti -0.01 1.89 0.67; Ti -1.67 -0.97 0.62; Mo 0.84 0.49 -1.83; N 1.54 0.89 1.78; N -1.49 0.88 1.83; N 0.02 -1.73 1.83; Si -1.43 -0.83 -1.95; Si 0.87 -2.15 -1.68; Si -1.44 1.82 -1.67; Ti 0.02 0.01 2.98; Ti 0.07 -3.44 0.66; Ti -2.95 1.78 0.66; Si 3.08 -0.75 -1.57; Si 0.88 3.04 -1.57; Ti 3.05 1.77 0.55; N -3.03 -1.75 1.87; N 3.06 -1.72 1.90; N 0.03 3.51 1.90; Si -0.27 -0.15 -4.02; Si 3.07 1.78 -1.94; Mo -1.42 -3.42 -1.73; Mo -3.67 0.48 -1.73; Ti -3.00 0.02 3.00; Ti -1.48 -2.61 3.00; Ti 3.04 0.02 3.03; Ti 1.53 2.63 3.03; Ti -1.50 2.62 3.08; Ti 1.52 -2.60 3.08; Si -3.63 -2.10 -1.58; N -1.47 -0.85 4.22; N 0.05 1.76 4.26; N 1.55 -0.84 4.26; Ti -3.01 -3.47 0.66; Ti -4.51 -0.89 0.66; Si 1.96 1.14 -4.06; Mo 1.98 -1.47 -3.95; Mo -0.30 2.45 -3.95; Si -0.29 -2.79 -3.95; Si -2.56 1.14 -3.95; N 4.54 0.89 1.79; N 3.03 3.50 1.79; Mo -2.57 -1.49 -3.98; N -3.00 1.76 4.26; N 0.03 -3.48 4.26; N 3.04 1.76 4.26; Ti 0.06 -1.72 5.47; Ti -1.46 0.91 5.47; Ti 1.53 0.89 5.51; Si 4.23 -0.17 -3.94; Si 1.96 3.76 -3.94; Ti -4.47 -2.59 3.05; Ti 4.54 2.63 3.00; N -2.96 -3.48 4.27; N -4.50 -0.83 4.27; Si 5.27 3.05 -1.57; Mo 0.83 0.48 -6.23; Mo 4.24 2.45 -3.97; Si -1.45 -0.84 -6.23; Ti -2.98 -1.73 5.47; Ti 0.02 3.51 5.55; Ti 3.05 -1.72 5.56; Si 0.85 -2.13 -6.21; Si -1.42 1.80 -6.21; N 0.06 0.03 6.65; Si -4.82 -2.79 -3.89; Ti -6.00 -3.47 0.89; Si 3.08 -0.84 -6.22; Si 0.80 3.09 -6.21; Mo -5.91 -3.42 -1.65; Si 3.11 1.80 -6.23; Ti 4.55 0.90 5.50; Ti 3.04 3.50 5.50; N 6.02 3.49 1.87; Mo -1.42 -3.44 -6.22; Mo -3.69 0.48 -6.22; N -2.99 0.03 6.66; N -1.46 -2.61 6.66; N 1.55 -2.58 6.72; N -1.47 2.63 6.72; N 1.54 2.64 6.73; N 3.06 0.02 6.73; Si -3.68 -2.13 -6.23; Ti -1.46 -0.85 7.63; Ti 0.02 1.74 7.86; Ti 1.52 -0.85 7.86; N -5.98 -3.46 4.31; Si 6.49 3.76 -3.89; N -4.46 -2.58 6.72; Si -0.31 -0.18 -8.47; N 4.55 2.63 6.72; Ti -2.96 1.75 7.82; Ti 0.04 -3.44 7.82; Ti 3.04 1.76 7.95; Si 1.93 1.12 -8.47; Si 5.34 3.09 -6.22; Mo 1.95 -1.48 -8.47; Mo -0.32 2.43 -8.47; Ti 6.05 3.51 5.54; Si -0.32 -2.79 -8.48; Si -2.58 1.11 -8.48; Mo -2.57 -1.49 -8.48; Ti -4.44 -0.85 7.87; Ti -2.95 -3.43 7.87; Mo -5.94 -3.44 -6.20; Si -2.55 -4.08 -8.48; Si -4.81 -0.18 -8.48; Mo 4.20 2.44 -8.46; Si 0.86 0.50 10.08; Si -4.83 -2.79 -8.47; Mo -1.46 -0.85 10.15; Si 0.81 -2.19 10.10; Si -1.50 1.79 10.10; Ti -5.96 -3.45 7.93; Mo 0.78 3.08 10.22; Mo 3.06 -0.85 10.22; Mo 0.79 0.46 -10.70; Si -3.77 0.52 10.07; Si -1.42 -3.53 10.07; Si -1.46 -0.84 -10.80; Si -1.45 1.78 -10.74; Si 0.82 -2.14 -10.74; Si -3.75 -2.17 10.11; Si 3.07 1.78 10.42; Si 3.07 -0.84 -10.74; Si 0.80 3.08 -10.74; Si 3.09 1.79 -10.67; Mo -1.44 -3.44 -10.75; Mo -3.71 0.46 -10.75; Si -3.69 -2.14 -10.79; Si -7.05 -4.08 -8.46; Mo 5.31 3.08 10.24; Si 5.30 3.07 -10.68; Si -5.99 -3.47 10.40; Mo -5.94 -3.44 -10.71"}, "run_times": ["relaxations with the learned potential PET-MAD, which propose the guest's sites, 3 runs (81 to 135 atoms): 132 to 334 s each on 16 vCPUs (AMD EPYC).", "r²SCAN relaxation, 32 runs (81 to 136 atoms): 83 to 531 s each on 8 vCPUs (AMD EPYC, Intel Xeon).", "r²SCAN single point, with a search for lower electronic states, in the DFT code, 5 runs (81 to 82 atoms): 350 to 1,269 s each on 8 vCPUs (AMD EPYC, Intel Xeon).", "PBEsol stresses of the perfect crystal, for its lattice, in the DFT code (3 atoms): 20 s on 16 vCPUs (AMD EPYC).", "PBEsol single point, with a search for lower electronic states, in the DFT code, 4 runs (81 to 82 atoms): 134 to 253 s each on 8 vCPUs (AMD EPYC).", "RPBE stresses of the perfect crystal, for its lattice, in the DFT code (3 atoms): 19 s on 16 vCPUs (AMD EPYC).", "RPBE single point, with a search for lower electronic states, in the DFT code, 4 runs (81 to 82 atoms): 151 to 245 s each on 8 vCPUs (AMD EPYC).", "r²SCAN single point, with a search for lower electronic states, in the DFT code, 8 runs (135 to 136 atoms): 34 to 170 s each on one H200.", "r²SCAN single point, with a search for lower electronic states, in the DFT code, 2 runs (136 atoms): 410 to 620 s each on 16 vCPUs (AMD EPYC).", "PBEsol single point, with a search for lower electronic states, in the DFT code, 5 runs (135 to 136 atoms): 21 to 55 s each on one H200.", "RPBE single point, with a search for lower electronic states, in the DFT code, 5 runs (135 to 136 atoms): 21 to 55 s each on one H200.", "r²SCAN relaxation, 6 runs (135 to 136 atoms): 25 to 46 s each on one H200.", "r²SCAN relaxation (136 atoms): 1,272 s on 16 vCPUs (AMD EPYC).", "rev-vdW-DF2 stresses of the perfect crystal, for its lattice, in the DFT code (3 atoms): 36 s on 16 vCPUs (Intel Xeon).", "rev-vdW-DF2 single point, with a search for lower electronic states, in the DFT code, 2 runs (81 to 82 atoms): 183 to 249 s each on 8 vCPUs (AMD EPYC, Intel Xeon).", "r²SCAN relaxation (433 atoms): 38 s on one H100.", "r²SCAN single point, with a search for lower electronic states, in the DFT code, 2 runs (432 to 433 atoms): 63 to 85 s each on one H100.", "PBEsol single point, with a search for lower electronic states, in the DFT code, 2 runs (432 to 433 atoms): 28 to 42 s each on one H100.", "RPBE single point, with a search for lower electronic states, in the DFT code, 2 runs (432 to 433 atoms): 26 to 42 s each on one H100.", "rev-vdW-DF2 single point, with a search for lower electronic states, in the DFT code, 2 runs (432 to 433 atoms): 29 to 45 s each on one H100."]}